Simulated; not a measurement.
{"material": "amorphous Si₇₈C₂₂ at 2.515 g/cm³", "nominal_atomic_percent": {"C": 22.0, "Si": 78.0}, "how_its_cells_were_made": "Learned potentials (NEPs) cooled 6 melts of about 100 atoms (starting temperature 3000 to 3300 K) at 6.6 to 29 K/ps, at the stated density. Of several coolings of each, the amorphous one of lowest energy was annealed by the learned potential PET-MAD. The amorphous ones were 5 from the NEP fitted to PBEsol. VASP, in r²SCAN+rVV10 without spin, then relaxed each glass's atoms at 0 K. Springs hindered gas molecules from forming while it was hot. The density is an input. So fast a quench leaves far more dangling bonds than a real film has, and the composition may really crystallise or unmix.", "remarks": ["Some of these results are doubtful; see the notes after them."], "cell": "Number 3 of 5. One cell's values scatter about the glass's.", "atoms_in_the_cell": {"C": 22, "Si": 78}, "structure": {"method": "A learned potential's quench, last relaxed in r²SCAN+rVV10 by our DFT code.", "cubic_cell_side_angstrom": 11.747, "positions_angstrom": {"C": [[10.56, 0.52, 2.72], [9.09, 2.68, 4.43], [6.3, 7.13, 3.57], [9.69, 3.46, 1.58], [9.79, 1.24, 11.46], [5.31, 1.0, 3.96], [7.04, 5.81, 9.83], [4.66, 2.22, 1.36], [6.63, 3.0, 8.73], [8.07, 6.07, 1.09], [5.17, 5.41, 0.72], [4.34, 2.79, 10.19], [3.74, 3.73, 7.07], [4.23, 5.28, 4.31], [7.17, 3.26, 11.67], [6.75, 3.98, 2.86], [6.44, 3.23, 5.67], [9.57, 3.97, 10.01], [6.51, 8.38, 11.71], [8.25, 5.56, 5.18], [5.68, 6.05, 6.65], [7.68, 1.24, 2.01]], "Si": [[7.66, 3.93, 4.47], [7.84, 9.12, 1.12], [2.56, 2.08, 10.37], [5.04, 4.39, 5.86], [7.93, 4.22, 1.38], [4.81, 8.6, 0.92], [7.64, 3.98, 10.0], [9.8, 9.6, 5.38], [1.64, 1.02, 0.7], [2.41, 5.19, 6.72], [7.66, 11.12, 2.38], [11.47, 10.1, 11.3], [1.73, 10.58, 2.02], [10.3, 8.86, 1.26], [2.88, 2.45, 2.17], [10.81, 4.64, 2.6], [11.13, 0.47, 0.88], [3.45, 1.39, 4.29], [11.11, 4.78, 6.66], [10.97, 3.48, 8.71], [5.25, 3.47, 0.07], [8.5, 6.57, 8.86], [6.08, 2.16, 2.62], [10.45, 9.7, 9.16], [0.91, 9.0, 7.74], [6.51, 9.51, 10.18], [7.9, 7.27, 2.58], [1.48, 4.59, 2.22], [1.83, 6.8, 8.44], [3.86, 7.29, 9.52], [0.79, 8.37, 1.95], [1.69, 9.45, 5.48], [3.26, 1.94, 6.62], [4.09, 6.64, 5.8], [4.88, 0.34, 0.86], [10.33, 3.05, 11.52], [0.74, 5.89, 10.31], [5.08, 0.52, 7.25], [9.79, 10.51, 3.1], [5.49, 11.07, 3.01], [2.34, 5.41, 4.28], [2.42, 10.45, 8.8], [5.49, 5.45, 2.84], [10.44, 0.2, 9.99], [1.61, 6.51, 0.67], [4.56, 9.4, 8.82], [8.28, 8.87, 8.63], [10.48, 0.07, 6.15], [1.85, 11.44, 4.2], [1.89, 9.4, 10.79], [3.92, 8.89, 5.29], [1.18, 7.58, 4.16], [8.61, 1.42, 5.8], [11.63, 0.98, 4.27], [8.83, 5.13, 6.93], [3.4, 10.37, 0.49], [5.44, 9.96, 6.71], [7.93, 1.48, 0.16], [0.74, 3.56, 10.53], [1.93, 0.97, 8.34], [5.65, 1.52, 9.35], [10.16, 5.81, 10.28], [6.91, 6.83, 5.42], [9.54, 6.27, 3.99], [6.31, 1.37, 5.5], [6.48, 0.02, 10.9], [5.55, 5.99, 8.59], [6.71, 6.44, 11.6], [10.99, 7.34, 5.42], [7.63, 9.01, 6.33], [7.6, 3.11, 7.17], [11.35, 1.2, 8.11], [10.88, 3.32, 4.69], [3.86, 6.66, 0.1], [9.89, 6.45, 0.78], [4.79, 3.84, 8.67], [9.27, 1.94, 2.71], [5.1, 8.64, 3.25]]}}, "density": {"method": "It's an input.", "g_per_cm3": 2.51}, "pressure": {"method": "The static pressure at that density, in r²SCAN+rVV10 by our DFT code.", "known_error": "It was within 1.5 GPa of VASP's in 19 films. It depends on the quench, and isn't a prediction of a deposited film's stress.", "gpa": -2.9}, "thermal_conductivity": {"method": "Calculated by the harmonic theory of Allen and Feldman, in r²SCAN+rVV10 without spin, by our plane-wave PAW DFT code. That relaxed the cell's atoms again at its volume, to 0.003 eV/Å, and found its force constants by perturbation theory, at 500 eV and the k-point (¼, ¼, ¼). They were interpolated to 4×4×4 wavevectors. The long-ranged forces of the Born charges are left out in this cell, where the filled and empty levels at that k-point, which may be a defect's, lie within 0.5 eV, and the levels there are smeared by 0.05 eV. A mode's diffusivity sums its couplings to the others by the heat flux, and we gave that sum's delta function a Gaussian's standard deviation of 1.3 meV, which is four spacings of the lower half of the modes. The modes have Bose–Einstein statistics, and the structure is frozen at every temperature. Anharmonicity, the long free paths of sound waves, any electrons' heat and a film's interfaces are left out.", "known_error": "It failed its check, and can read far too low. For 17 films of silicon nitride, silicon and carbon at room temperature, it gave a median 0.7 of the measured value, and 0.4 to 1.0 for eight in ten. It told them apart no better than one constant does. Hydrogenated silicon came out at a third of the measured value, and a bulk diamond-like carbon at under a tenth. Three carbon films read 0.8 to 1.5 at room temperature, and 0.4 to 0.9 at 100 K.", "cautions": ["Some of these results are doubtful; see the notes after them."], "at_300_k_w_per_m_k": 0.792, "along_x_y_and_z_at_300_k_w_per_m_k": [0.677, 0.781, 0.919], "by_temperature_w_per_m_k": {"100 K": 0.418, "150 K": 0.586, "200 K": 0.689, "250 K": 0.752, "300 K": 0.792, "400 K": 0.838, "500 K": 0.862, "600 K": 0.876}, "notes_on_the_results": {"cautions": ["In this cell, halving or doubling the Gaussian changes the value at 100 K by 18%."]}}, "notes_on_the_results": {"remarks": ["1 of the 6 melts ended with crystallites or stacked layers, and is left out."]}, "run_times": ["r²SCAN+rVV10 relaxation, perturbation theory and Allen–Feldman sums in our DFT code (100 atoms): 557 s on 16 vCPUs (AMD EPYC)."]}